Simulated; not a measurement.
{"formula": "Zr4Co3", "space_group": "C2/m", "property": "relaxed structure and formation energy", "method": {"name": "r²SCAN", "program": "dft", "known_error": "On magnetic metals in our tests, it missed measured formation enthalpies by 0.08 eV per atom and volumes by 2% on average. Its competing phases and elements may have used any of our builds. Put on one zero, their energies agreed within 0.13 meV per atom in nine of ten, but about one magnetic run in fifty ended in another state."}, "notes": ["A learned potential took the relaxation's first steps, and DFT finished it. No distortion of lower symmetry was looked for, except any that an order of spins or orbitals brings, so the crystal may be unstable against one.", "The hull is built from a list of measured and predicted phases of these elements, in the same method. Most of those were relaxed by a learned potential and then loosely by DFT, which in a few left the potential's cell as it was.", "In our tests the cohesive energies of 22 transition metals missed by 0.4 eV per atom on average, and a compound carries its elements' errors in proportion.", "The states at the Fermi level are averaged over about 0.1 eV.", "A label such as Zr1 counts that element's sites, in the structure's order.", "The formation energy is relative to ω-Zr (lower in r²SCAN than its usual form) and ferromagnetic fcc Co (lower in r²SCAN than its usual form).", "Our list of phases has no other structure of this formula, so none was compared.", "r²SCAN puts the magnetic metals Cr, Fe and Co too low in energy beside many of their compounds, so one that has been made can seem unstable, most of all where that element is among its competing phases. In our tests, the formation energies of CoSb, Co₂P, Zr₂Co, HfCo₂, FeGe, FeSi and Cr₃Si lay about 0.1 to 0.2 eV per atom above measured ones, but those of Pt's alloys with Cr or Fe (CrPt₃, FePt, FePt₃ and Fe₃Pt) lay about as far below."], "caution": "Some of these results are doubtful; see the notes after them.", "structure": {"cell": {"a": 12.331, "b": 4.061, "c": 5.36, "beta": 109.57}, "sites": [["Zr", "4i", 0.1582, 0, 0.8003], ["Zr", "4i", 0.4087, 0, 0.7101], ["Co", "2a", 0, 0, 0], ["Co", "4i", 0.2248, 0, 0.309]], "relaxed_in": "r²SCAN", "before_relaxation": {"source": "a calculated one from the Alexandria database", "space_group": "C2/m", "cell": {"a": 12.311, "b": 4.082, "c": 5.411, "beta": 109.79}, "sites": [["Zr", "4i", 0.1587, 0, 0.7979], ["Zr", "4i", 0.4118, 0, 0.7063], ["Co", "2a", 0, 0, 0], ["Co", "4i", 0.2241, 0, 0.3083]]}}, "values": {"formation_energy_eV_per_atom": -0.099, "energy_above_hull_meV_per_atom": 173, "cohesive_energy_eV_per_atom": 5.38, "band_gap_eV": 0.0, "states_at_fermi_level_per_eV_per_atom": 0.7, "unenhanced_sommerfeld_coefficient_mJ_per_K2_per_mol_of_atoms": 1.66, "density_g_per_cm3": 7.11, "volume_Å3_per_atom": 18.06, "magnetic_order": "antiferromagnetic", "kind_of_order_is_decided_in_this_method": false, "net_moment_μB_per_formula_unit": 0.0, "dimensions_of_bonding": 3, "is_polar": false, "nearest_neighbours_Å": {"Zr–Co": 2.52}, "neighbours": {"Zr1": "5 Co (4 at 2.52 to 2.67 and 1 at 3.01 Å) and 9 Zr at 3.25 to 3.63 Å", "Zr2": "5 Co (1 at 2.55, 2 at 2.58 and 2 at 2.59 Å) and 9 Zr at 3.17 to 3.68 Å", "Co1": "6 Zr (2 at 2.52 and 4 at 2.58 Å) and 2 Co at 2.71 Å", "Co2": "7 Zr (6 at 2.55 to 2.67 and 1 at 3.01 Å) and 3 Co (1 at 2.71 and 2 at 2.80 Å)"}, "lowest_mixture_of_other_formulas": [{"formula": "ZrCo", "space_group": "Pm-3m", "share_of_atoms": 0.857, "formation_energy_eV_per_atom": -0.318, "structure_is_from": "the Materials Project"}, {"formula": "Zr", "share_of_atoms": 0.143}], "energy_above_that_mixture_meV_per_atom": 173}, "notes_on_the_results": {"notes": ["The magnetic order is undecided, since the lowest states are too close to rank with confidence. Only some starts reach its moments, and DFT often gives such a metal moments that the real one lacks, so this one's may not be real."]}, "run_times": {"relaxation_and_ground_state": ["The learned potential PET-OMat, first guess at the structure, which DFT may not use (7 atoms): 9 s on 4 vCPUs (AMD EPYC).", "r²SCAN single point, 13 runs (7 atoms): from 12 s (336 k-points, light settings) to 73 s (315 k-points, spin-polarised, light settings) on 4 vCPUs (Intel Xeon), summing to 7.4 min.", "r²SCAN single point, 16 runs: from 7 s (7 atoms, 720 k-points) to 68 s (14 atoms, 384 k-points, spin-polarised) on 16 vCPUs, summing to 7.6 min.", "r²SCAN relaxation, 5 runs (spin-polarised): from 30 s (7 atoms, 315 k-points, 7 steps) to 3.7 min (14 atoms, 384 k-points, 8 steps) on 16 vCPUs, summing to 7.3 min.", "r²SCAN single point with band energies (14 atoms, 384 k-points, bands at 253 k-points, spin-polarised): 2.1 min on 16 vCPUs (Intel Xeon).", "Together these used 5.0 vCPU-hours."]}}